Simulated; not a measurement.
{"material": "amorphous Na₂Si₂O₅", "defect": "Ti in place of Si", "method": "These results are calculated by density functional theory, in the hybrid HSE06 unless a key names another functional. The film is modelled by 6 periodic cells, with no surface, which were chosen from 8 for a low energy, a wide gap and few dangling bonds. First the learned potential PET-MAD-S 1.6 quenched them from the melt at about 70 K/ps, with springs to keep hot anions from pairing. r²SCAN then aged each by keeping whichever of over 100 local disturbances lowered it, and r²SCAN+rVV10 relaxed it to zero stress. Plain r²SCAN then relaxed its atoms once more. Each site is a random Si atom of a cell. The film only relaxes about the defect, and isn't melted or annealed with it, so an impurity that was there during growth may be bonded otherwise. Our plane-wave PAW DFT code relaxed each charge at fixed volume and spin, first in r²SCAN (500 eV) from distorted starts and from the neighbouring charges' structures, and then in HSE06 (450 eV) from the best of those, at the k-point (¼, ¼, ¼), with Γ too for the band edges. Spin–orbit coupling and zero-point motion are left out. Charged cells have Kumagai and Oba's correction, and vertical levels that of Gake et al., both in our own code, with the film's dielectric constants from perturbation theory in r²SCAN, at Γ in one to three of its cells.", "known_error": "In our tests, mostly on vacancies, H and main-group guests in oxides and nitrides, a site's thermodynamic level in HSE06 moved by 0.05 eV in VASP at the same structures (root mean square), by 0.2 in a cell four times as large, and by 0.2 with 60% more starts, which moved a mean of six sites by 0.1. Most hardly moved, and a few by 1 eV or more. Those starts moved HSE06's vertical levels by 0.4 eV, and formation energies in both HSE06 and r²SCAN by 0.2, apart from two sites in Si₃N₄. Where we compared them, HSE06's gaps of such cells lay from about 1.5 eV under measured ones (SiO₂ and AlN) to about 1 over (Nb₂O₅), so whether a level near an edge is in a real film's gap isn't settled.", "check_against_measurements": "In HSE06, eleven vertical levels in amorphous oxides were 0.9 eV from measured absorption, photoemission and detrapping energies (root mean square), which misses our bar of 0.6, though an absorption also has the attraction that these leave out. The error in a change was 1.2 eV, against 2.1 for predicting none. HSE06's thermodynamic levels in two silicate glasses failed against redox potentials in melts: under 80% of pairs were in order, and changes were worse than predicting none. A melt compensates each charge and these cells don't, and the errors follow the defect's charge, by about 1 eV for each unit.", "warnings": ["Some of these results are doubtful; see the notes after them."], "definitions": "A level is the Fermi level at which two relaxed charges are equal in energy, whatever barrier lies between them. A vertical level keeps the atoms of its first charge, and has no attraction between electron and hole. Each method's edges are its own highest filled and lowest empty levels of the same cell with nothing added. They can be tail states, and they and the film's own traps can lie on the miscoordinated atoms that a fast quench leaves. U is the level at which a charge gains an electron less that at which it loses one. It is given only at sites where every carrier is on or beside the defect, and the spin on the Ti changes in both steps with no bond between anions made or broken, so its mean needn't be the difference of the mean levels. A carrier counts as spread if under about half of it lies in a sphere of 15 atoms' volume. So small a cell can't hold a shallow, hydrogen-like state. A state with no unpaired electron is spin-restricted. Each method has its own state of each charge, which is the lowest that it found, except that one with a spread carrier has to be 0.7 eV lower to count, and one with a carrier trapped elsewhere 0.5 eV. Charges that weren't tried can be lower, as the film itself can trap further carriers. A bond is any contact within 0.45 Å of the covalent radii's sum that no third atom bridges at over 80°. Formation energies have the Fermi level at the method's own valence edge, and exchange atoms with ω-Ti and Si. They leave out what the glass itself gained, where undoing the defect shows a gain. If the Ti held all the change, its formal valence would be the charge plus 4. An atom's spin or share is that in its Voronoi cell.", "charges_tried": ["+1", "0", "−1", "−2"], "site": "4 of 6", "place_angstrom": [8.52, 6.92, 1.62], "bonds_of_the_Si_that_was_there_in_r2scan": "O at 1.57, O at 1.65, O at 1.65, O at 1.69 Å", "the_host_cells_atoms_by_number_of_bonds_in_r2scan": {"Na": {"3": 2, "4": 4, "5": 11, "6": 4, "7": 3}, "O": {"2": 6, "3": 26, "4": 25, "5": 3}, "Si": {"4": 23, "5": 1}}, "structure_before_relaxing_made_from_the_r2scan_host": {"lattice_angstrom": [[11.979, -0.107, 0.102], [-0.11, 11.663, -0.756], [0.1, -0.754, 10.701]], "positions_angstrom": {"Na1": [10.06, 8.78, 4.88], "Na2": [3.01, 3.9, 7.26], "Na3": [8.87, 1.45, 6.38], "Na4": [2.79, -0.72, 6.94], "Na5": [0.81, 0.96, 9.03], "Na6": [0.35, 2.75, 1.32], "Na7": [8.26, 4.17, 7.59], "Na8": [4.36, 3.99, 1.01], "Na9": [5.95, 9.19, 5.97], "Na10": [5.93, 3.46, 3.63], "Na11": [4.58, 9.47, 8.42], "Na12": [6.23, 9.68, 1.9], "Na13": [5.85, 2.31, 6.67], "Na14": [-0.14, 7.69, 1.16], "Na15": [5.5, 5.45, 6.14], "Na16": [10.51, 7.25, 8.48], "Na17": [10.69, 4.93, 2.88], "Na18": [8.75, 2.42, 1.41], "Na19": [1.35, 10.47, -0.29], "Na20": [11.74, 0.45, 2.73], "Na21": [11.02, 4.67, 9.72], "Na22": [2.39, 4.93, 2.98], "Na23": [3.9, 8.23, 4.08], "Na24": [8.61, 9.91, 6.82], "O25": [7.21, 0.75, 10.57], "O26": [9.81, 11.14, 5.2], "O27": [2.82, 2.3, 9.33], "O28": [6.65, 10.34, 8.09], "O29": [8.81, 7.08, 3.24], "O30": [7.63, 1.98, 8.19], "O31": [7.61, 3.11, 5.49], "O32": [0.32, 2.95, 9.92], "O33": [3.77, 0.68, 5.04], "O34": [5.17, 1.22, 8.88], "O35": [2.49, 10.08, 3.59], "O36": [5.2, 4.11, 7.92], "O37": [1.27, 9.04, 7.24], "O38": [7.43, 10.7, -0.05], "O39": [3.94, -0.12, 2.51], "O40": [5.6, 7.64, 9.91], "O41": [11.76, 10.46, 8.97], "O42": [-0.06, 2.94, 3.5], "O43": [8.32, 3.89, 3.02], "O44": [3.04, -0.36, 9.18], "O45": [4.33, 3.3, 5.3], "O46": [4.82, 5.25, 2.79], "O47": [2.55, 6.84, 7.8], "O48": [1.67, 0.9, 1.46], "O49": [9.1, 10.98, 8.84], "O50": [0.27, 8.79, 4.18], "O51": [10.59, 8.97, 7.1], "O52": [7.96, 8.37, 5.36], "O53": [8.16, 7.83, 9.18], "O54": [2.13, 4.8, 9.23], "O55": [4.75, 5.17, 10.37], "O56": [0.64, 6.38, 3.09], "O57": [6.32, 3.17, 10.19], "O58": [0.54, 9.81, 1.71], "O59": [1.88, 2.41, 5.31], "O60": [11.37, 6.59, 5.56], "O61": [3.71, 8.85, 6.36], "O62": [6.17, 7.38, 3.71], "O63": [8.19, 8.51, 1.17], "O64": [10.05, 9.18, 10.45], "O65": [0.26, 4.26, 5.9], "O66": [2.0, 7.21, 5.28], "O67": [9.77, 6.29, 0.89], "O68": [10.52, 0.94, 0.97], "O69": [7.03, 6.24, 1.5], "O70": [6.13, 7.31, 7.34], "O71": [2.17, 4.29, 0.93], "O72": [7.05, 5.53, 9.14], "O73": [5.1, 10.18, 3.71], "O74": [2.99, 7.13, 10.35], "O75": [0.46, 6.87, 9.61], "O76": [10.3, 5.19, 7.61], "O77": [9.89, 4.49, 5.06], "O78": [3.38, 2.36, 3.03], "O79": [4.04, 1.73, 0.57], "O80": [4.74, 7.66, 1.61], "O81": [12.28, -0.51, 7.29], "O82": [11.4, 1.66, 6.0], "O83": [7.55, 5.63, 5.01], "O84": [12.2, 11.25, 3.94], "Si85": [6.73, 7.11, 8.76], "Si86": [8.43, 9.39, -0.15], "Si87": [4.41, 7.48, 0.02], "Si88": [3.35, 2.24, 4.68], "Si89": [1.92, 6.42, 9.26], "Si90": [0.32, 2.86, 5.03], "Si91": [3.16, 1.19, 1.85], "Si92": [3.84, 11.02, 3.31], "Si93": [6.64, 1.77, 9.39], "Si94": [10.92, 5.12, 6.16], "Si95": [1.83, 3.43, 10.12], "Si96": [8.35, 4.19, 4.58], "Si97": [3.75, 0.97, 9.65], "Si98": [0.58, 7.19, 4.44], "Si99": [5.8, 4.47, 9.32], "Si100": [2.41, 8.01, 6.68], "Si101": [11.39, 0.02, 5.98], "Si102": [7.5, 10.91, 9.28], "Si103": [10.37, 10.7, 9.85], "Si104": [5.69, 6.5, 2.39], "Si105": [7.66, 7.16, 4.43], "Si106": [11.87, 9.79, 7.44], "Si107": [0.89, 9.98, 3.22], "Ti108": [8.52, 6.92, 1.62]}}, "gap_in_hse06_ev": 5.27, "gap_in_r2scan_ev": 4.22, "levels": [{"charges": "+1/0", "above_valence_edge_in_hse06_ev": 0.27, "below_conduction_edge_in_hse06_ev": 4.99, "above_valence_edge_in_r2scan_ev": -0.48, "notes_on_hse06": ["Here the spin changes on the atoms beside the Ti, and hardly on the Ti itself."]}, {"charges": "0/−1", "above_valence_edge_in_hse06_ev": 4.59, "below_conduction_edge_in_hse06_ev": 0.67, "above_valence_edge_in_r2scan_ev": 3.99}, {"charges": "−1/−2", "above_valence_edge_in_hse06_ev": 5.83, "below_conduction_edge_in_hse06_ev": -0.56, "above_valence_edge_in_r2scan_ev": 4.94, "notes_on_hse06": ["Here it lies above the conduction edge, so charge −2 is at best metastable.", "Here a carrier lies mainly on the film's atoms beyond the defect's first neighbours at charge −2, in a trap that the film has anyway or that the defect made."]}], "vertical_levels": [{"from_charge": "+1", "to_charge": "0", "above_valence_edge_in_hse06_ev": 2.93, "below_conduction_edge_in_hse06_ev": 2.33}, {"from_charge": "0", "to_charge": "−1", "above_valence_edge_in_hse06_ev": 6.01, "below_conduction_edge_in_hse06_ev": -0.74, "notes_on_hse06": ["Here it lies within the conduction band."]}, {"from_charge": "−1", "to_charge": "0", "above_valence_edge_in_hse06_ev": 2.91, "below_conduction_edge_in_hse06_ev": 2.35}], "states_in_hse06": [{"charge": "+1", "unpaired_electrons": 1, "carriers": "on or beside the defect", "lowest_of_the_charges_tried_at_fermi_levels": "below 0.27 eV", "formation_energy_in_r2scan_ev": -0.28, "correction_included_in_hse06_ev": 0.34, "bonds_of_the_added_Ti": "O at 1.72, O at 1.86, O at 1.93, O at 1.97, O at 2.08 Å", "atoms_with_most_spin": [{"atom": "O29", "spin": 0.9, "from_the_added_atom_angstrom": 1.9, "bonds": "Ti at 1.93, Na at 2.42, Na at 2.51 Å"}], "other_minima": [{"uncorrected_energy_over_this_in_hse06_ev": -0.37, "unpaired_electrons": 1, "carriers": "some trapped elsewhere in the film"}], "unpaired_electrons_tried_in_either_method": [1], "starts": {"HSE06": 4, "r²SCAN": 11}, "largest_force_ev_per_angstrom": 0.016, "relaxed_positions_of_atoms_that_moved_over_0.15_angstrom": {"Na1": [9.96, 8.45, 4.79], "Na2": [2.81, 3.65, 7.33], "Na3": [8.94, 1.84, 5.99], "Na4": [2.66, -0.6, 6.92], "Na5": [0.83, 0.77, 9.32], "Na7": [8.79, 4.14, 8.61], "Na9": [5.76, 10.06, 5.89], "Na10": [5.78, 3.54, 3.45], "Na11": [4.52, 9.67, 8.58], "Na12": [7.05, 9.41, 2.85], "Na13": [6.09, 2.84, 6.4], "Na14": [0.15, 7.73, 1.41], "Na15": [4.58, 5.48, 5.87], "Na16": [10.6, 7.35, 8.62], "Na17": [11.3, 4.89, 3.19], "Na18": [9.15, 2.74, 0.65], "Na19": [1.26, 10.34, -0.23], "Na20": [11.73, 0.29, 2.69], "Na21": [11.38, 4.77, 9.75], "Na22": [2.35, 4.72, 3.04], "Na23": [3.81, 8.33, 4.21], "Na24": [8.63, 10.09, 6.66], "O25": [7.27, 0.78, 10.36], "O26": [9.71, 11.28, 5.09], "O29": [9.98, 7.28, 2.57], "O30": [7.6, 2.03, 7.93], "O31": [7.59, 3.45, 4.7], "O33": [3.93, 0.67, 4.99], "O36": [4.95, 4.26, 7.8], "O40": [5.54, 7.55, 9.58], "O41": [11.67, 10.28, 8.98], "O42": [0.14, 2.98, 3.59], "O43": [9.1, 4.98, 3.0], "O46": [4.46, 5.32, 2.9], "O47": [2.63, 7.0, 8.01], "O50": [0.38, 8.8, 4.3], "O52": [7.65, 8.74, 5.08], "O56": [0.99, 6.46, 3.19], "O57": [6.35, 3.19, 9.92], "O59": [1.94, 2.25, 5.42], "O60": [11.47, 6.48, 5.5], "O61": [3.74, 8.97, 6.51], "O62": [5.77, 7.09, 4.25], "O63": [8.12, 8.21, 1.01], "O65": [0.41, 4.21, 6.0], "O66": [2.1, 7.21, 5.48], "O67": [9.27, 5.42, 0.26], "O69": [6.87, 5.92, 2.05], "O70": [6.42, 7.26, 6.94], "O72": [6.99, 5.51, 8.84], "O74": [3.11, 7.08, 10.54], "O75": [0.57, 6.99, 9.83], "O76": [10.57, 5.28, 7.77], "O77": [9.94, 4.34, 5.37], "O80": [4.98, 7.67, 1.63], "O81": [12.12, -0.49, 7.35], "O83": [8.0, 6.06, 5.19], "Si85": [6.76, 7.09, 8.54], "Si86": [8.3, 9.27, -0.17], "Si87": [4.57, 7.47, 0.05], "Si89": [2.01, 6.47, 9.44], "Si90": [0.42, 2.81, 5.13], "Si93": [6.64, 1.75, 9.16], "Si94": [11.07, 5.09, 6.3], "Si96": [8.58, 4.67, 4.52], "Si98": [0.75, 7.21, 4.54], "Si99": [5.72, 4.49, 9.14], "Si100": [2.45, 8.11, 6.84], "Si104": [5.51, 6.46, 2.69], "Si105": [7.02, 7.33, 5.36], "Ti108": [8.64, 6.29, 1.6]}}, {"charge": "0", "unpaired_electrons": 0, "lowest_of_the_charges_tried_at_fermi_levels": "above 0.27 eV and below 4.59 eV", "formation_energy_in_r2scan_ev": -0.75, "bonds_of_the_added_Ti": "O at 1.70, O at 1.85, O at 1.89, O at 2.03, O at 2.23 Å", "unpaired_electrons_tried_in_either_method": [0], "starts": {"HSE06": 1, "r²SCAN": 10}, "largest_force_ev_per_angstrom": 0.025, "relaxed_positions_of_atoms_that_moved_over_0.15_angstrom": {"Na3": [8.83, 1.51, 6.13], "Na10": [5.7, 3.47, 3.66], "Na12": [6.43, 9.51, 2.14], "Na13": [5.91, 2.37, 6.54], "Na15": [5.41, 5.61, 6.13], "Na17": [10.97, 4.85, 2.93], "Na18": [8.85, 2.54, 1.33], "Na21": [11.17, 4.6, 9.6], "O29": [8.93, 7.13, 3.41], "O30": [7.64, 2.03, 8.04], "O31": [7.58, 3.05, 4.88], "O36": [5.34, 4.16, 7.83], "O43": [8.6, 4.49, 2.79], "O46": [4.66, 5.32, 2.96], "O63": [8.19, 8.35, 1.12], "O67": [9.97, 6.02, 0.86], "O69": [6.77, 5.98, 1.43], "Si96": [8.37, 4.35, 4.39], "Ti108": [8.57, 6.46, 1.73]}}, {"charge": "−1", "unpaired_electrons": 1, "carriers": "on or beside the defect", "lowest_of_the_charges_tried_at_fermi_levels": "above 4.59 eV", "formation_energy_in_r2scan_ev": 3.24, "correction_included_in_hse06_ev": 0.2, "bonds_of_the_added_Ti": "O at 1.76, O at 1.99, O at 2.10, O at 2.23, O at 2.28 Å", "atoms_with_most_spin": [{"atom": "Ti108", "spin": 0.93}], "unpaired_electrons_tried_in_either_method": [1], "starts": {"HSE06": 1, "r²SCAN": 12}, "largest_force_ev_per_angstrom": 0.021, "relaxed_positions_of_atoms_that_moved_over_0.15_angstrom": {"Na3": [8.84, 1.49, 6.11], "Na5": [0.98, 0.81, 9.23], "Na7": [8.34, 4.32, 7.53], "Na8": [4.63, 4.13, 0.99], "Na9": [5.92, 9.17, 5.81], "Na10": [5.65, 3.77, 3.77], "Na12": [6.44, 9.45, 2.16], "Na13": [5.95, 2.41, 6.53], "Na14": [-0.37, 7.72, 1.14], "Na15": [5.36, 5.79, 6.08], "Na17": [10.89, 4.94, 2.89], "Na18": [8.89, 2.5, 1.41], "Na19": [1.34, 10.33, -0.22], "Na21": [11.24, 4.55, 9.64], "Na23": [3.72, 8.12, 4.03], "O25": [7.38, 0.87, 10.47], "O27": [3.03, 2.4, 9.31], "O29": [8.98, 7.07, 3.38], "O30": [7.72, 2.08, 8.01], "O31": [7.52, 2.98, 4.89], "O32": [0.52, 2.85, 9.96], "O33": [3.66, 0.58, 5.0], "O34": [5.31, 1.28, 8.82], "O36": [5.35, 4.24, 7.77], "O43": [8.67, 4.3, 2.83], "O44": [3.16, -0.26, 9.11], "O45": [4.21, 3.18, 5.38], "O46": [4.44, 5.71, 3.46], "O52": [7.95, 8.27, 5.49], "O53": [8.14, 8.0, 9.12], "O55": [4.78, 5.22, 10.22], "O57": [6.46, 3.27, 10.03], "O59": [1.77, 2.31, 5.18], "O60": [11.28, 6.5, 5.45], "O62": [6.32, 7.54, 3.62], "O63": [8.08, 8.33, 1.06], "O67": [10.03, 5.9, 0.79], "O69": [6.51, 5.65, 1.75], "O70": [6.01, 7.46, 7.42], "O71": [2.38, 4.31, 0.94], "O72": [7.11, 5.66, 9.11], "O77": [9.73, 4.35, 5.29], "Si93": [6.79, 1.84, 9.26], "Si95": [1.98, 3.43, 10.15], "Si96": [8.34, 4.25, 4.4], "Si97": [3.91, 1.03, 9.62], "Si99": [5.89, 4.57, 9.2], "Si104": [5.5, 6.52, 2.61], "Ti108": [8.52, 6.23, 1.63]}}, {"charge": "−2", "unpaired_electrons": 2, "carriers": "some trapped elsewhere in the film", "formation_energy_in_r2scan_ev": 8.18, "correction_included_in_hse06_ev": 0.89, "bonds_of_the_added_Ti": "O at 1.77, O at 1.98, O at 1.99, O at 2.18, O at 2.35 Å", "atoms_with_most_spin": [{"atom": "Ti108", "spin": 0.92}, {"atom": "Na18", "spin": 0.21, "from_the_added_atom_angstrom": 4.1, "bonds": "O at 2.44, O at 2.51, O at 2.54 Å"}, {"atom": "Na10", "spin": 0.14, "from_the_added_atom_angstrom": 4.5, "bonds": "O at 2.31, O at 2.31, O at 2.35, Na at 3.34 Å"}, {"atom": "Na3", "spin": 0.12, "from_the_added_atom_angstrom": 6.6, "bonds": "O at 2.29, O at 2.31, O at 2.40, O at 2.65 Å"}], "other_minima": [{"uncorrected_energy_over_this_in_hse06_ev": 0.37, "unpaired_electrons": 0}, {"uncorrected_energy_over_this_in_hse06_ev": 0.9, "unpaired_electrons": 0, "carriers": "on or beside the defect"}], "unpaired_electrons_tried_in_either_method": [0, 2], "starts": {"HSE06": 5, "r²SCAN": 24}, "largest_force_ev_per_angstrom": 0.006, "relaxed_positions_of_atoms_that_moved_over_0.15_angstrom": {"Na3": [8.72, 1.43, 5.98], "Na5": [0.91, 0.81, 9.2], "Na9": [5.88, 9.34, 6.09], "Na12": [7.13, 9.81, 2.9], "Na15": [5.54, 5.63, 6.14], "Na17": [10.89, 4.88, 2.92], "Na18": [8.64, 2.26, 1.75], "Na19": [1.26, 10.31, -0.25], "Na21": [11.14, 4.55, 9.67], "O29": [8.96, 7.21, 3.46], "O31": [7.61, 3.32, 5.33], "O32": [0.42, 2.85, 9.88], "O43": [8.42, 4.44, 2.98], "O46": [4.7, 5.24, 3.05], "O52": [7.78, 8.68, 5.22], "O60": [11.5, 6.58, 5.65], "O67": [10.14, 5.95, 0.92], "O69": [6.68, 6.0, 1.41], "O70": [6.1, 7.44, 7.43], "O80": [4.53, 7.5, 1.69], "O83": [7.66, 5.87, 5.23], "Si96": [8.38, 4.5, 4.58], "Si105": [7.69, 7.32, 4.44], "Ti108": [8.6, 6.4, 1.69]}}], "notes_on_the_results": {"warnings": ["HSE06 often shares a hole between two O in silica, as at five of our six sites of Al there, where spin resonance finds it on one."]}}